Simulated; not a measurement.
{"formula": "CsTlOsCl6", "space_group": "C2", "property": "effective masses", "method": {"name": "r²SCAN+rVV10 without spin–orbit coupling or phonons, as the bare bands' conductivity masses, averaged over each edge's carriers at 300 K", "program": "The DFT code and BoltzTraP2 26.3.1"}, "notes": ["A carrier's mass is the harmonic mean over directions.", "The distance to the next band is the least at one k-point, among the states within 0.1 eV of the edge.", "Spin–orbit coupling on its heavy atoms can change the masses markedly.", "The moments are held in their order, which a real crystal may have lost at 300 K. Another order, even of nearly the same energy, can halve or double a heavy mass.", "Values are capped at 50 mₑ. A heavier mass is only rough, and the interpolation's noise can make it far too light.", "The remaining notes are on the crystal's structure and ground state.", "Without a U, the gap in r²SCAN+rVV10 of a compound with moments on an open d shell can be several times too narrow.", "The magnetic orders were compared without spin–orbit coupling, which is strong on Os, and can change which is lowest.", "r²SCAN+rVV10 can choose the wrong magnetic order, or give one to a crystal that really has none."], "caution": "Some of these results are doubtful; see the notes after them.", "values": {"electron_mass_mₑ": 25, "electron_masses_by_direction_mₑ": {"along a": 10, "along b": "over 50", "normal to the ab plane": "over 50"}, "electron_density_of_states_mass_mₑ": 13, "effective_density_of_conduction_states_at_300_K_per_cm3": 1.2e+21, "distance_to_the_next_conduction_band_of_its_spin_eV": 0.01, "hole_mass_mₑ": 4.4, "hole_masses_by_direction_mₑ": {"along a": 1.5, "along b": "over 50", "normal to the ab plane": "over 50"}, "hole_density_of_states_mass_mₑ": 6.2, "effective_density_of_valence_states_at_300_K_per_cm3": 3.9e+20, "distance_to_the_next_valence_band_of_its_spin_eV": 0.41}, "structure": {"cell": {"a": 6.867, "b": 13.679, "c": 6.578, "beta": 94.08}, "sites": [["Cs", "2a", 0, 0, 0], ["Tl", "2b", 0, 0.3512, 0.5], ["Os", "2b", 0, 0.6711, 0.5], ["Cl", "4c", 0.1018, 0.5507, 0.2801], ["Cl", "4c", 0.1041, 0.7915, 0.28], ["Cl", "4c", 0.1927, 0.1728, 0.3189]], "relaxed_in": "r²SCAN+rVV10", "starting_structure": "a calculated one from the Alexandria database"}, "ground_state": {"method": "r²SCAN+rVV10", "program": "dft", "energy_above_hull_meV_per_atom": 131, "magnetic_order": "antiferromagnetic"}, "notes_on_the_results": {"notes": ["Electrons: 10.4 mₑ along a, 68 along b and 130 normal to the ab plane, with a harmonic mean of 25.3. Their density-of-states mass, with all bands and valleys, is 13.0 mₑ. At the edge's own wavevector, the next band of its spin lies 0.08 eV higher. Among the states within 0.1 eV of the edge, that vertical distance falls to about 0.01 eV.", "Holes: 1.50 mₑ along a, 110 along b and 120 normal to the ab plane, with a harmonic mean of 4.40. Their density-of-states mass, with all bands and valleys, is 6.21 mₑ. At the edge's own wavevector, the next band of its spin lies 0.48 eV lower. Among the states within 0.1 eV of the edge, that vertical distance falls to about 0.41 eV.", "The gap of these bands, 0.39 eV, is well under HSE06's, 1.42, so their edges may be other states than the real ones, or have other shapes.", "The magnetic cell is twice as large as the crystal's primitive cell. That folds the bands, so the next band can be the same one, brought from another wavevector.", "The remaining notes are on the crystal's structure and ground state.", "The crystal's relaxation began in space group P312 with 9 atoms in the primitive cell, and didn't keep that symmetry."], "on_the_method": {"known_error": "We have no test on magnets or on bands as narrow as its electrons' and holes', whose masses depend strongly on the functional, and whose real carriers often hop as small polarons."}}, "run_times": {"this_property": ["r²SCAN+rVV10 single point with band energies, 6 runs (18 atoms, 75 k-points, spin-polarised): from 20 s (bands at 30 k-points) to 3.2 min (bands at 320 k-points) on 16 vCPUs, summing to 8.5 min.", "BoltzTraP2, band interpolation and Boltzmann transport (18 atoms, 8 bands, 245 irreducible k-points): 4 s on 4 vCPUs (AMD EPYC).", "Together these used 2.3 vCPU-hours."]}}